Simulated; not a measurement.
{"formula": "LuNiO3", "space_group": "P2_1/c", "property": "surface energy and band edges", "of": {"face": "(0 0 1)", "terminations": ["LuO, with O at 1.43 Å beneath it as cut", "O, with Ni at 0.40 Å beneath it as cut"]}, "method": {"name": "r²SCAN on a slab, with HSE06 for the band edges that are marked so", "program": "dft", "known_error": "We haven't tested such a face's values against measurement."}, "notes": ["Those differ slightly, which adds to the error of any difference between the runs, and can by itself fail a check.", "The slab was started in the crystal's magnetic order, and no other was tried at the face.", "The surface stress is rough: in our test on one face of a metal, it went from 0.8 to 1.9 N/m with the mesh and the thickness.", "The moments are sizes, for each element's outermost atoms, however deep those lie. Each is within a sphere whose radius is about 0.4 of its atom's shortest bond, so a change in that bond at the face changes the value by that alone.", "The cut breaks 21.5 Lu–O (2.23 to 2.57 Å) and 7.2 Ni–O (1.89 to 1.96 Å) bonds per nm², for the two new faces together.", "The slab's two sides differ, so its energy and stress are their means, and any pair of numbers is in the order of the terminations.", "The slab's atoms weren't shaken in DFT, so any distortion that orders the orbitals at the face may have been missed. In our tests with a U on six faces whose ions have a choice of orbitals, shaking lowered two surface energies, by 12 and 23%.", "The slab is bare and stoichiometric. A learned potential (PET-OMat) chose its cut and starting positions, from which r²SCAN relaxed it, with its middle held. A reconstruction may have been missed.", "The remaining notes are on the crystal's structure and ground state.", "The measured crystal that matches it was made under high pressure, and may be only metastable at normal pressure.", "r²SCAN can choose the wrong magnetic order, or give one to a crystal that really has none."], "caution": "Some of these results are doubtful; see the notes after them.", "values": {"mean_surface_energy_J_per_m2": 1.93, "ionisation_energy_eV": null, "electron_affinity_eV": null, "mean_tensile_surface_stress_averaged_over_directions_N_per_m": 1.3, "outer_atoms_move_out_from_slab_middle_A": [{"O": 0.23, "Lu": -0.23}, {"O": -0.19}], "moment_within_spheres_of_topmost_atoms_μB": [{"Ni": 1.23}, {"Ni": 0.86}], "their_moment_within_spheres_in_the_crystal_μB": [{"Ni": {"least": 0.47, "greatest": 1.33}}, {"Ni": {"least": 0.47, "greatest": 1.33}}]}, "structure": {"cell": {"a": 5.09, "b": 5.474, "c": 8.904, "beta": 124.68}, "sites": [["Lu", "4e", 0.2271, 0.0783, 0.7497], ["Ni", "2a", 0, 0, 0], ["Ni", "2d", 0.5, 0, 0.5], ["O", "4e", 0.142, 0.1884, 0.4462], ["O", "4e", 0.2603, 0.7016, 0.4435], ["O", "4e", 0.3667, 0.0358, 0.2551]], "relaxed_in": "r²SCAN", "starting_structure": "a measured one from the Crystallography Open Database", "slab": {"atoms": 60, "thickness_A": 22.0, "surface_cell": {"a": 5.09, "b": 5.47, "gamma": 90.0}}}, "ground_state": {"method": "r²SCAN", "program": "dft", "energy_above_hull_meV_per_atom": 0, "magnetic_order": "ferromagnetic"}, "notes_on_the_results": {"notes": ["Once relaxed, the slab seems to have an electric field inside, which tilts its levels from one face to the other. So its levels are unreliable, and aren't given as values.", "The slab has no gap. That may be because its faces have states of their own or charge passes between them, but also because its d or f electrons have filled other orbitals than in the crystal, so all its values are doubtful.", "In r²SCAN+U (U = 2.4 eV on Ni) the crystal has a gap of 0.45 eV. Here it's relaxed and cut without the U, which our slabs keep only for closed shells, or for magnets with a clear gap. The slab's d or f electrons may still have settled in other orbitals than the crystal's, which isn't checked directly.", "Another cut of this face gives 1.95 J/m², as the mean of its two sides.", "The remaining notes are on the crystal's structure and ground state.", "The crystal's structure is within 0.1 Å of space group Pnma.", "Learned potentials relaxed some other structures of this formula and put them higher, and DFT didn't calculate them, so one may still be lower.", "The gap depends on the magnetic order: on the k-points of the final runs in r²SCAN, an order with opposed spins at +11.8 meV per Ni has a gap about 0.6 eV wider than the given order's.", "Without a U, the gap in r²SCAN of a compound with moments on an open d shell can be several times too narrow."]}, "run_times": {"this_property": ["The learned potential PET-OMat, first guess at the structure, which DFT may not use (20 atoms): 12 s on 4 vCPUs (Intel Xeon).", "The learned potential PET-OMat, screening and relaxations of candidate slabs, 4 runs: from 1.9 min (at most 96 atoms, 1 face) to 4.3 min (at most 96 atoms, 13 faces) on 16 vCPUs (AMD EPYC), summing to 12 min.", "r²SCAN relaxation in a fixed cell, 10 runs (spin-polarised, cell with vacuum): from 2.0 min (40 atoms, 20 k-points, 6 steps) to 7.9 min (80 atoms, 15 k-points, 7 steps) on 16 vCPUs (AMD EPYC), summing to 45 min.", "r²SCAN single point, 16 runs (spin-polarised): from 20 s (20 atoms, 180 k-points) to 12 min (120 atoms, 18 k-points, cell with vacuum) on 16 vCPUs (AMD EPYC), summing to 58 min.", "r²SCAN single point, 3 runs (spin-polarised, cell with vacuum): from 4.7 min (60 atoms, 88 k-points) to 9.9 min (60 atoms, 110 k-points) on 32 vCPUs, summing to 21 min.", "HSE06 single point with band energies (20 atoms, 36 k-points, bands at 9 k-points, spin-polarised): 90 s on 16 vCPUs (AMD EPYC).", "r²SCAN single point with band energies (20 atoms, 36 k-points, bands at 1 k-point, spin-polarised): 20 s on 4 vCPUs (AMD EPYC).", "r²SCAN single point with band energies, 2 runs (spin-polarised): 17 s (20 atoms, 96 k-points, bands at 1 k-point) and 15 min (120 atoms, 18 k-points, bands at 22 k-points, cell with vacuum) on 16 vCPUs (AMD EPYC).", "HSE06 single point, unfinished (80 atoms, 6 k-points, spin-polarised, cell with vacuum): 5.0 h on 32 vCPUs (AMD EPYC).", "r²SCAN single point (60 atoms, 110 k-points, spin-polarised, cell with vacuum): 23 min on 32 vCPUs (AMD EPYC).", "HSE06 single point, 2 runs (40 atoms, spin-polarised, cell with vacuum): 77 min (12 k-points) and 2.4 h (16 k-points) on 16 vCPUs (AMD EPYC).", "HSE06 single point (80 atoms, 6 k-points, spin-polarised, cell with vacuum): 2.3 h on 32 vCPUs (AMD EPYC).", "r²SCAN relaxation in a fixed cell (120 atoms, 15 k-points, spin-polarised, cell with vacuum, 5 steps): 3.8 h on 16 vCPUs (AMD EPYC).", "Together these used 413 vCPU-hours.", "These runs were for 4 cuts of its faces together."]}}